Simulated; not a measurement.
{"formula": "Cd4SeS3", "space_group": "R3m", "property": "point defect", "of": {"defect": "Cd vacancy", "site": ["Cd", "3a", 0, 0, 0]}, "method": {"name": "HSE06 supercell at one k-point, with the atoms held where r²SCAN+rVV10 left them after a search in PBEsol, and corrected for its size", "program": "VASP 6.6.1, with our DFT code for the band gap and the permittivities, and pydefect 0.10.1 for the correction", "known_error": "This sort of defect wasn't checked systematically, but donors' levels deeper than 0.1 eV were 0.3 eV from measured ones on average, and anion vacancies' 0.5 eV; it binds localised holes less deeply than our study in r²SCAN, by up to 2 eV in the widest gaps."}, "notes": ["Charges from +4 to −2 were calculated, in a supercell of 56 atoms whose images lie 11.1 Å apart. There, at one mean-value k-point, away from Γ, VASP relaxed 38 defect structures with PBEsol, and then, with r²SCAN+rVV10, the best at each charge that the defect held. A relaxation stops, often at its first step in the second functional, once it is predicted to gain under 4 meV more in the first or 8 meV in the second, and that gain is counted. One that runs out of steps may have up to 50 meV left. The size correction (after Kumagai and Oba) uses a static permittivity of 9.2. Of three sites it is on the one that is lowest at a charge of −2, by 0.30 and 0.33 eV in PBEsol. Its other charges were started only there, and on another site its levels may differ. Of the four sites that Cd has, only three were calculated.", "At a charge of 0 or above, the vacancy's holes can bond the anions around it in many ways. So further starting structures brought those anions together, or moved one towards the empty site. The most promising new structures, if any, were also relaxed in r²SCAN+rVV10, and count where it finds them clearly lower. A still lower one isn't ruled out.", "The remaining notes are on the crystal's structure and ground state.", "The gap in r²SCAN+rVV10 is typically 20 to 30% too narrow, by our tests."], "caution": "Some of these results are doubtful; see the notes after them.", "values": {"host_band_gap_eV": 1.71, "stable_charges": [2, 0, -1, -2], "further_charges_may_be_stable": true, "transition_levels": [{"charges": "+2/0", "above_valence_band_eV": 0.38, "below_conduction_band_eV": 1.34}, {"charges": "0/-1", "above_valence_band_eV": 0.79, "below_conduction_band_eV": 0.92}, {"charges": "-1/-2", "above_valence_band_eV": 0.96, "below_conduction_band_eV": 0.75}]}, "structure": {"cell": {"a": 4.179, "c": 40.993}, "sites": [["Cd", "3a", 0, 0, 0], ["Cd", "3a", 0, 0, 0.2447], ["Cd", "3a", 0, 0, 0.4964], ["Cd", "3a", 0, 0, 0.7481], ["Se", "3a", 0, 0, 0.3091], ["S", "3a", 0, 0, 0.0617], ["S", "3a", 0, 0, 0.5582], ["S", "3a", 0, 0, 0.8099]], "relaxed_in": "r²SCAN+rVV10", "starting_structure": "a calculated one from the Alexandria database"}, "ground_state": {"method": "r²SCAN+rVV10", "program": "our DFT code", "energy_above_hull_meV_per_atom": 7, "magnetic_order": "none"}, "notes_on_the_results": {"notes": ["VASP then ran HSE06 on four of the defect's structures and on the perfect cell, with the atoms held. Those are the states that were stable in r²SCAN or might become so, and the hybrid hasn't tested any other charge. The valence-band top is the perfect cell's highest level, moved by r²SCAN's step from its k-point to the true top, and the gap of 1.7 eV is HSE06's by our DFT code.", "As the Fermi level rises through the gap, the defect's charge goes from +2 to 0, then −1, then −2. (+2/0) lies 0.38 eV above the valence-band top and 1.34 eV below the conduction-band bottom. It takes more than one electron at once, and there the charge +1 lies at most 0.38 eV higher (which is what a free hole adds to the charge of 0), so the size of any negative U isn't known. (0/−1) lies 0.79 eV above the valence-band top and 0.92 eV below the conduction-band bottom. (−1/−2) lies 0.96 eV above the valence-band top and 0.75 eV below the conduction-band bottom.", "Counting from the valence-band top, the study from r²SCAN+rVV10's energies, in the same gap, has (+2/−1) unsettled at 0.23 eV; (−1/−2) at 1.21 eV. That study's energy at a charge of −1 isn't plain r²SCAN's, whose self-interaction tends to spread a carrier. The trapped hole's energy is taken from its orbital, as calculated in the same structure without that carrier.", "At a charge of −2, its nearest S (at first 2.53 Å away) moves about 0.15 Å inwards, and its 3 nearest Se (at first 2.61 Å away) move about 0.35 Å inwards. At a charge of −1, with one unpaired electron and 57% of the atoms' spin on one Se, its nearest S (at first 2.53 Å away) moves about 0.2 Å inwards, and its 3 nearest Se (at first 2.61 Å away) move by up to 0.4 Å inwards. At a charge of 0, one Se atom nearby moves 1.0 Å towards the site, and then has 1 Se at 2.42 Å and 2 Cd at 2.67 to 2.72 Å, while one other Se atom moves 0.8 Å towards the site. At a charge of +2, one Se atom nearby moves 3.2 Å, into the empty site, and then has 2 Se at 2.54 Å and 1 S at 2.53 Å.", "With self-interaction taken out, the study in r²SCAN traps a hole 1.21 eV from the valence-band top, at a charge of −1. Methods can differ by half an eV or more on such a carrier, even on one structure.", "At a charge of +2 it has in effect become Se on Cd's site beside a vacancy of Se. No barrier to that change was calculated, so a plain vacancy may persist, with other levels. Only the nearest neighbours are listed, so longer bonds may be left out.", "The charge −1 is stable by only 0.08 eV, which is within this method's error, so it may not be stable at all.", "The remaining notes are on the crystal's structure and ground state.", "Another structure of this formula, one from Alexandria in space group Pmn2_1, lies 5 meV per atom below the crystal."]}, "run_times": {"this_property": ["Our DFT code, r²SCAN single point, 2 runs (8 atoms): 6 s (64 k-points) and 13 s (196 k-points) on 4 vCPUs (AMD EPYC).", "Our DFT code, r²SCAN single point with band energies, 3 runs (8 atoms): from 8 s (64 k-points, bands at 7 k-points) to 15 s (64 k-points, bands at 41 k-points) on 4 vCPUs (AMD EPYC), summing to 33 s.", "Our DFT code, HSE06 single point (8 atoms, 100 k-points): 40 s on 16 vCPUs (AMD EPYC).", "Our DFT code, r²SCAN DFPT Γ-point phonons, permittivity and Born charges with their ground state (8 atoms, 128 k-points, 432-point k-mesh for the density and further k-points of its own for the field's response): 83 s on 16 vCPUs (AMD EPYC).", "pydefect, finite-size charge corrections, 44 runs: 1 to 3 s each on 4 vCPUs, summing to 99 s.", "Its runs, timed or not, include those on the perfect crystal, and the semilocal search for the defect's structures."]}}